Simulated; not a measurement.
{"formula": "CdAlSbTe", "space_group": "R3m", "property": "phonon spectrum", "method": {"name": "harmonic phonons by finite displacements in r²SCAN+rVV10", "program": "The DFT code for the forces and phonopy 4.13 for the interpolation, with our own scripts for the force constants and sums", "known_error": "In our tests of r²SCAN on insulators without moments, the highest optical frequency at Γ, without any longitudinal shift, was typically 1.3% from the measured one (91 crystals) and the entropy at 298 K 1.2% (62), with nine in ten within about 6 and 4%, but one soft polar mode was 30% too low."}, "notes": ["The force constants are from frozen waves at 8 distinct wavevectors, on a superlattice that is at least 17 Å across.", "The LO–TO splitting is from Born charges and ε∞ found by perturbation theory with r²SCAN.", "The optical frequencies at Γ are without the shift of the longitudinal modes.", "The sums over the modes are given whether or not the crystal survives to each temperature, and leave out anharmonicity and thermal expansion.", "An instability between the calculated wavevectors could be missed, as could a weak one to a uniform strain.", "The Debye temperature is that of a Debye spectrum with the same mean frequency, and can lie far from the usual one, which rests on the sound waves.", "The dispersion's lines are in the reciprocal axes of the conventional cell, and run from Γ up to the wave that doubles the primitive cell. A point with * is interpolated, which is least sure for the lowest branches, and can make a real mode imaginary. At ζ = 0 the longitudinal modes have their shift for that direction.", "Wavevectors q are in the reciprocal axes of the conventional cell.", "The values leave out spin–orbit coupling.", "The remaining notes are on the crystal's structure and ground state.", "The gap in r²SCAN+rVV10 is typically 20 to 30% too narrow, by our tests.", "With spin–orbit coupling a gap in r²SCAN+rVV10 is usually too narrow, so it needn't be nearer the real one than the gap without."], "structure": {"cell": {"a": 4.44, "c": 22.177}, "sites": [["Cd", "3a", 0, 0, 0], ["Al", "3a", 0, 0, 0.4946], ["Sb", "3a", 0, 0, 0.1249], ["Te", "3a", 0, 0, 0.614]], "relaxed_in": "r²SCAN+rVV10", "starting_structure": "a calculated one from the Materials Project"}, "values": {"has_imaginary_modes": false, "highest_frequency_cm-1": 322, "optical_frequencies_at_gamma_cm-1": [37, 37, 132, 141, 141, 166, 305, 305, 305], "highest_longitudinal_frequency_at_gamma_cm-1": 321, "frequencies_at_zone_boundary_cm-1": {"q = (0, 1/2, 1)": [27, 37, 49, 61, 129, 143, 147, 151, 167, 286, 288, 322], "q = (0, 0, 3/2)": [27, 27, 37, 37, 84, 97, 140, 140, 178, 303, 303, 322], "q = (1/2, 0, 1/2)": [34, 57, 65, 73, 116, 131, 146, 147, 173, 279, 285, 314]}, "dispersion_cm-1": {"(ζ, 0, 0)": {"ζ = 0": [0, 0, 0, 37, 37, 132, 141, 149, 166, 305, 305, 319], "ζ = 3/8*": [32, 49, 63, 65, 114, 135, 144, 145, 172, 282, 288, 315], "ζ = 3/4": [34, 40, 59, 67, 96, 115, 142, 149, 173, 283, 291, 320], "ζ = 9/8*": [24, 36, 45, 56, 70, 111, 141, 144, 174, 299, 304, 314], "ζ = 3/2": [27, 37, 49, 61, 129, 143, 147, 151, 167, 286, 288, 322]}, "(ζ, ζ, 0)": {"ζ = 0": [0, 0, 0, 37, 37, 132, 141, 149, 166, 305, 305, 319], "ζ = 1/6*": [31, 46, 59, 71, 96, 129, 143, 146, 170, 284, 295, 308], "ζ = 1/4": [40, 52, 66, 89, 114, 131, 141, 150, 171, 283, 289, 296], "ζ = 1/3*": [44, 50, 62, 95, 124, 126, 143, 154, 170, 283, 286, 292], "ζ = 1/2": [27, 37, 49, 61, 129, 143, 147, 151, 167, 286, 288, 322]}, "(0, 0, ζ)": {"ζ = 0": [0, 0, 0, 37, 37, 137, 141, 141, 171, 305, 305, 321], "ζ = 3/8*": [9, 9, 24, 38, 38, 133, 140, 140, 172, 305, 305, 321], "ζ = 3/4*": [17, 17, 38, 38, 48, 123, 140, 140, 175, 304, 304, 321], "ζ = 9/8*": [24, 24, 38, 38, 69, 109, 140, 140, 178, 303, 303, 322], "ζ = 3/2": [27, 27, 37, 37, 84, 97, 140, 140, 178, 303, 303, 322]}}, "density_of_states": {"bin_width_cm-1": 20, "percent_of_modes": [0, 9, 13, 10, 4, 6, 9, 17, 8, 0, 0, 0, 0, 1, 16, 8, 0]}, "mean_frequency_cm-1": 149, "mean_frequency_by_element_cm-1": {"Cd": 98, "Al": 269, "Sb": 119, "Te": 111}, "debye_temperature_of_the_mean_frequency_K": 286, "widest_gap_cm-1": 100, "branch_groups": [{"branches": 8, "range_cm-1": [0, 154], "kinetic_energy_percent": {"Te": 35, "Cd": 32, "Sb": 29}}, {"branches": 1, "range_cm-1": [166, 178], "kinetic_energy_percent": {"Cd": 44, "Sb": 41, "Te": 15}}, {"branches": 3, "range_cm-1": [278, 322], "kinetic_energy_percent": {"Al": 88}}], "zero_point_energy_meV_per_atom": 27.7, "vibrational_free_energy_meV_per_atom": {"50 K": 26, "100 K": 20, "200 K": -5, "298 K": -41, "600 K": -195, "1000 K": -459}, "vibrational_entropy_J_per_K_mol_atoms": {"50 K": 7.4, "100 K": 16.9, "200 K": 30.7, "298 K": 39.8, "600 K": 56.7, "1000 K": 69.3}, "isochoric_heat_capacity_J_per_K_mol_atoms": {"50 K": 10.3, "100 K": 17.1, "200 K": 22.1, "298 K": 23.5, "600 K": 24.6, "1000 K": 24.8}, "isochoric_specific_heat_at_298_K_J_per_g_K": 0.242, "mean_on_site_force_constant_N_per_m": {"Cd": 83, "Al": 124, "Sb": 136, "Te": 117}, "rms_displacement_along_one_axis_at_298_K_Å": {"Cd": 0.146, "Al": 0.113, "Sb": 0.108, "Te": 0.123}, "rms_displacement_along_one_axis_at_0_K_Å": {"Cd": 0.048, "Al": 0.055, "Sb": 0.04, "Te": 0.042}, "rms_displacement_by_axis_at_298_K_Å": {"Cd": {"c": 0.128, "perpendicular to c": 0.154}, "Al": {"c": 0.117, "perpendicular to c": 0.112}, "Sb": {"c": 0.113, "perpendicular to c": 0.105}, "Te": {"c": 0.108, "perpendicular to c": 0.13}}}, "ground_state": {"method": "r²SCAN+rVV10", "program": "dft", "energy_above_hull_meV_per_atom": 15, "magnetic_order": "none"}, "notes_on_the_results": {"notes": ["The zone's boundary is listed only where a wave doubles the cell. The softest mode there has 55% of its kinetic energy on Cd and 43% on Te, and moves the atoms mostly perpendicular to c. Cd moves furthest."]}, "run_times": {"this_property": ["r²SCAN+rVV10 single point, 9 runs (4 atoms, 256 k-points): 12 to 53 s each on 4 vCPUs (AMD EPYC), summing to 3.1 min.", "r²SCAN+rVV10 single point, 49 runs: from 10 s (8 atoms, 128 k-points) to 32 s (16 atoms, 64 k-points) on 16 vCPUs, summing to 16 min.", "r²SCAN DFPT permittivity and Born charges with their ground state (4 atoms, 196 k-points, 784-point k-mesh for the density and further k-points of its own for the field's response): 1.9 min on 4 vCPUs (Intel Xeon 6975P-C).", "phonopy, phonon spectrum and thermal properties from given force constants (4 atoms): 1 s on 4 vCPUs (Intel Xeon).", "phonopy, phonon density of states from given force constants (4 atoms): 1 s on 4 vCPUs (Intel Xeon).", "phonopy, phonon dispersion from given force constants (4 atoms): 1 s on 4 vCPUs (Intel Xeon).", "Together these used 4.5 vCPU-hours."]}}